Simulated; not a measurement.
{"formula": "Sr5CaTe6", "space_group": "C2/m", "property": "spin–orbit splittings at the band edges", "method": {"name": "r²SCAN with spin–orbit coupling", "program": "dft", "known_error": "In our tests on 11 semiconductors with no atom heavier than tellurium, r²SCAN's split-off energies were typically 5% under the measured ones (in Carrier and Wei, arXiv:cond-mat/0403409), while its gaps are usually too narrow, and its spin splittings have had only one test against measurement (Sakano et al., arXiv:1205.3005)."}, "notes": ["The bands, and so the gap, were made self-consistent with spin–orbit coupling, with no atom moved.", "The crystal has an inversion, which with time reversal keeps every level twofold, so no band's spins are split.", "Coordinates of k are in the reciprocal axes of the conventional cell.", "The remaining notes are on the crystal's structure and ground state.", "The gap in r²SCAN+rVV10 is typically 20 to 30% too narrow, by our tests.", "With spin–orbit coupling a gap in r²SCAN+rVV10 is usually too narrow, so it needn't be nearer the real one than the gap without."], "values": {"r²SCAN_gap_without_the_coupling_eV": 2.09, "r²SCAN_gap_with_the_coupling_eV": 1.82, "valence_top_at": "Γ", "conduction_bottom_at": "zone-boundary point k = (0, 1, 0)", "valence_split_off_energy_eV": 0.85, "valence_spin_splitting_meV": 0, "valence_spin_splitting_coefficient_α_eV_Å": 0, "conduction_spin_splitting_meV": 0, "conduction_spin_splitting_coefficient_α_eV_Å": 0}, "structure": {"cell": {"a": 8.102, "b": 14.033, "c": 8.101, "beta": 109.48}, "sites": [["Sr", "2a", 0, 0, 0], ["Sr", "4g", 0, 0.3318, 0], ["Sr", "4h", 0, 0.1662, 0.5], ["Ca", "2d", 0, 0.5, 0.5], ["Te", "4i", 0.2561, 0, 0.7462], ["Te", "8j", 0.2449, 0.3368, 0.7455]], "relaxed_in": "r²SCAN+rVV10", "starting_structure": "a calculated one from the Alexandria database"}, "ground_state": {"method": "r²SCAN+rVV10", "program": "dft", "energy_above_hull_meV_per_atom": 6, "magnetic_order": "none"}, "notes_on_the_results": {"notes": ["Without the coupling, the valence edge at Γ has three levels within 2.5 meV. With it, the second pair of levels there lies 1.4 meV lower than the first, and the third 855 meV lower. That fits one threefold level which the crystal field has split, with a split-off energy of 854 meV, though the levels' orbitals weren't examined.", "Without the coupling, the conduction edge isn't a threefold level that lies clear of the other bands, so it gets no split-off energy."]}, "run_times": {"this_property": ["r²SCAN single point, 2 runs (12 atoms): 16 s (3×3×3 k-mesh) and 33 s (96 k-points) on 4 vCPUs (AMD EPYC).", "r²SCAN single point with band energies, 2 runs (12 atoms, 3×3×3 k-mesh): 16 s (bands at 72 k-points) and 17 s (bands at 75 k-points) on 16 vCPUs (AMD EPYC).", "r²SCAN+SOC single point with band energies (12 atoms, 3×3×3 k-mesh, with a search for the band edges over many further k-points): 20 s on 16 vCPUs (AMD EPYC).", "Together these used 17 vCPU-minutes."]}}